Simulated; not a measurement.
{"formula": "Sc2Pt3Zn2", "space_group": "C2/m", "property": "electric field gradients and quadrupole couplings", "method": {"name": "r²SCAN", "program": "dft", "known_error": "These runs use's own PAW data, which differ from the ground state's."}, "notes": ["The gradients are for atoms at rest. Vzz is the tensor's principal value of largest size. A coupling is the size of eQVzz/h, for the isotope's tabulated quadrupole moment Q (Stone, IAEA, INDC(NDS)-0833, 2021). A site's number counts its element's sites in the structure's order.", "Spin–orbit coupling is left out, which can move the gradients at and beside Pt. In our tests it moved some heavy elements' by next to nothing, and Bi's in Bi₂Se₃ by over half."], "caution": "Some of these results are doubtful; see the notes after them.", "structure": {"cell": {"a": 7.834, "b": 4.621, "c": 7.481, "beta": 119.64}, "sites": [["Sc", "4i", 0.4161, 0, 0.1653], ["Pt", "2a", 0, 0, 0], ["Pt", "4i", 0.2008, 0, 0.74], ["Zn", "4i", 0.19, 0, 0.3951]], "relaxed_in": "r²SCAN", "starting_structure": "a calculated one from the Alexandria database"}, "values": {"sites": {"Sc": {"Vzz_1e21_V_per_m2": 4.01, "asymmetry": 0.29, "isotope": "45Sc", "quadrupole_coupling_size_MHz": 21.3, "highest_NQR_line_MHz": 4.53}, "Pt1": {"Vzz_1e21_V_per_m2": -17.0, "asymmetry": 0.53, "Vzz_axis": "at 25° to its shortest bond (to Zn)"}, "Pt2": {"Vzz_1e21_V_per_m2": -15.7, "asymmetry": 0.56, "Vzz_axis": "at 28° to its shortest bond (to Zn)"}, "Zn": {"Vzz_1e21_V_per_m2": -6.69, "asymmetry": 0.41, "isotope": "67Zn", "quadrupole_coupling_size_MHz": 19.7, "highest_NQR_line_MHz": 5.74}}}, "ground_state": {"method": "r²SCAN", "program": "dft", "energy_above_hull_meV_per_atom": 49, "magnetic_order": "none"}, "notes_on_the_results": {"notes": ["By Löwdin's projections in the DFT code, Pt1's d orbitals hold 9.11 electrons, and dxy + dx²−y² − (dxz + dyz)/2 − dz² is +0.02, with z along the axis of Vzz; Pt2's d orbitals hold 9.15 electrons, and dxy + dx²−y² − (dxz + dyz)/2 − dz² is +0.04, with z along the axis of Vzz. These counts move charge from anions to cations, so they compare only between sites with like neighbours, and to about 0.03 electron. A positive imbalance makes Vzz more positive, but uneven p orbitals, which aren't counted, often outweigh it.", "The gradient at Pt1 and Pt2 is what is left of large parts that cancel.", "At Sc and Zn, a coarser mesh of k-points may change the gradient by up to a quarter, or by 0.04 × 10²¹ V/m² where it is small.", "We haven't compared a gradient at Pt1 and Pt2 with measurement, so the known error doesn't cover it."]}, "run_times": {"this_property": ["r²SCAN single point with electric field gradients (7 atoms, 3,375 k-points): 36 s on 16 vCPUs (Intel Xeon).", "r²SCAN single point with electric field gradients on a coarser k-mesh as a check (7 atoms, 1,728 k-points): 92 s on 4 vCPUs (Intel Xeon).", "r²SCAN single point (7 atoms, 768 k-points): 12 s on 16 vCPUs (AMD EPYC).", "Together these used 19 vCPU-minutes."]}}